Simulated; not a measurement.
{"formula": "ScZrRuPd", "space_group": "F-43m", "property": "plasma frequency and Fermi velocity", "method": {"name": "r²SCAN", "program": "The DFT code and BoltzTraP2 26.3.1", "known_error": "In our tests on 28 metals, its plasma frequencies missed the measured ones by 13% in the median and were mostly too high, most of all in the magnets Fe and FeSn, at 1.7 and 2.6 times the measured."}, "notes": ["BoltzTraP2 interpolated the bands from 104 irreducible k-points. The sums over the Fermi surface are at 300 K, without spin–orbit coupling. The plasma frequency is Drude's, unscreened. All electrons are taken to have one mean free path λ, which isn't calculated. Correlations that make electrons heavier are left out."], "structure": {"cell": {"a": 6.54}, "sites": [["Sc", "4a", 0, 0, 0], ["Zr", "4b", 0.5, 0.5, 0.5], ["Ru", "4c", 0.25, 0.25, 0.25], ["Pd", "4d", 0.75, 0.75, 0.75]], "relaxed_in": "r²SCAN", "starting_structure": "a calculated one from the Alexandria database"}, "values": {"plasma_frequency_eV": 5.33, "rms_fermi_velocity_1e5_m_per_s": 5.28, "resistivity_times_mean_free_path_1e-16_ohm_m2": 9.55}, "ground_state": {"method": "r²SCAN", "program": "dft", "energy_above_hull_meV_per_atom": 94, "magnetic_order": "none"}, "notes_on_the_results": {"notes": ["On their own k-mesh, these sums have 0.68 states per eV and atom at the Fermi level."]}, "run_times": {"this_property": ["r²SCAN single point with band energies, 3 runs (4 atoms, 9×9×9 k-mesh): from 10 s (bands at 45 k-points) to 28 s (bands at 320 k-points) on 4 vCPUs, summing to 49 s.", "BoltzTraP2, band interpolation and Boltzmann transport, 2 runs (4 atoms, 4 bands): 7 s (45 irreducible k-points) and 7 s (104 irreducible k-points) on 4 vCPUs (AMD EPYC).", "Together these used 4.2 vCPU-minutes."]}}